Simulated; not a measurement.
{"material": "amorphous SiO₂/largely crystalline HfO₂ with an oxide layer of 50% Ta and 50% Tl", "family": "dipole layers between amorphous silica and largely crystalline hafnia", "design": {"dopant": "Tl", "codopant": "Ta", "share": 50}, "added_cations_1e14_per_cm2": {"Ta": 3.63, "Tl": 3.63}, "method": "Learned potentials made this structure. NEP89 quenched the two films, and PET-MAD relaxed them, and then, with every mass set to 25 u, melted the middle of the stack at 5000 K, held it at 3200 K for 4.5 ps, cooled it to 1400 K in 9 ps and then to 100 K, and relaxed it. r²SCAN at 500 eV (PAW, Γ point, dipole correction) then relaxed it for up to 12 steps, towards 0.12 eV/Å. Atoms tagged 0 stayed where the potentials put them, and those tagged 2 moved as one body. The undoped stacks' and crystalline oxides' values were calculated beforehand in the DFT code, with the same PAW files. A threshold shift is the vacuum step of a blank, which is the same stack with a layer of HfO₂, less this stack's.", "check_against_measurements": "This method missed its check: for six elements, differences between mean shifts were 0.32 V off, where 0.25 was allowed and predicting no change gives 0.44. That supports a large change's direction, and not its size. The other quantities are unchecked. No measured shift was compared for Tl.", "limits": "There is no silicon channel, gate metal or fixed charge, and the layer was put at the interface by hand. The potentials have no explicit long-range electrostatics. PET-MAD's energies favour large dipoles more than r²SCAN's do, so it probably exaggerates differences between layers. The slab's free faces can set its gap. The melt's height is fixed by an assumed volume for each oxide, which the added thickness mostly repeats.", "note": "This is one small glass. Its step scatters from glass to glass by 0.6 to 1.2 V, depending on the layer, so only the mean of many is a prediction. A state's shares are as the DFT code divides it among the atoms, and another division would give other shares.", "zero_of_the_shifts": "The blank only adds HfO₂ to HfO₂, which should shift nothing, yet its vacuum step lies 0.26 ± 0.05 V from that of the stack with no layer, for an unknown cause. So the zero of these shifts is unsure by about that much, and those from the blank were mostly more negative than the measured ones.", "threshold_shift_of_all_cells_V": {"mean": -0.627, "standard_error": 0.073, "cells": 128, "mean_from_the_stack_with_no_layer": -0.362}, "r2SCAN": {"vacuum_step_hafnia_less_silica_eV": -0.95, "slab_gap_eV": 3.917, "highest_filled_state_shares": {"O": 0.64, "Si": 0.02, "Hf": 0.01, "Tl": 0.32, "Ta": 0.01}, "lowest_empty_state_shares": {"O": 0.34, "Si": 0.01, "Hf": 0.02, "Tl": 0.01, "Ta": 0.61}, "threshold_shift_V": -0.066, "largest_force_left_eV_per_angstrom": 0.097, "dopants": {"Ta": {"effective_coordination_number": 5.07, "oxygen_bond_angstrom": 1.942, "share_of_its_oxygens_on_Si": 0.44, "share_of_its_oxygens_on_Hf": 0.39}, "Tl": {"effective_coordination_number": 5.19, "oxygen_bond_angstrom": 2.76, "share_of_its_oxygens_on_Si": 0.39, "share_of_its_oxygens_on_Hf": 0.5}}, "Si_O_Si_bridges": 42, "oxygens_on_one_Si": 12, "O_O_bonds": 0}, "structure_from_the_learned_potentials": {"cell_angstrom": [10.5, 10.5, 30.0], "elements": "O Si O O O Si Si Si Si O O Si O O O O Si O O O O O O Si O Si O O O O O Si O O O O Si O O Si O O Si O Si Si O O O Si Si Si Si O Si Si O Si O O O Si Si O O O O O O O O O O Hf O O O Hf Hf Hf O O O Hf O O O O Hf Hf Hf Hf O Hf Hf O O O O O Hf Hf O O O Hf Hf Hf O O O O O O O Hf O O O O O O O Hf O O Hf Hf Hf O O Hf O O O O Hf O O O O O O Hf O O O Tl Ta Tl Ta O Ta Tl O O O O Ta O O O O Tl", "tags": "10011101111111000001100011010111011110101011100001010001110100000111000122221112212121111111212211222121222122221112111221121212211122112211221211111111111111111111", "positions_angstrom": [[3.402, 0.924, 12.175], [4.524, 10.298, 6.149], [1.972, 4.996, 6.695], [3.016, 0.036, 9.822], [2.271, 2.6, 10.282], [4.4, 4.02, 12.908], [3.104, 3.962, 7.266], [10.321, 5.585, 17.465], [6.201, 8.748, 11.348], [0.224, 9.556, 13.18], [0.766, 5.662, 16.214], [0.182, 0.639, 12.823], [3.298, 3.451, 13.979], [7.306, 2.587, 10.33], [4.598, 0.019, 7.787], [3.506, 0.895, 5.486], [0.924, 6.164, 7.16], [7.426, 4.479, 6.542], [9.435, 8.549, 8.859], [0.776, 7.073, 13.412], [6.442, 7.193, 11.058], [1.912, 10.171, 7.091], [0.801, 6.593, 8.73], [9.848, 1.529, 6.494], [1.95, 8.131, 17.089], [7.756, 6.365, 11.523], [3.828, 8.836, 5.925], [7.752, 9.185, 11.67], [4.62, 3.964, 6.598], [6.516, 0.749, 11.622], [0.7, 8.15, 10.873], [10.271, 7.448, 9.758], [3.237, 8.404, 8.444], [4.747, 2.477, 10.105], [5.26, 5.259, 13.512], [2.588, 8.882, 12.42], [2.424, 1.085, 10.88], [7.57, 10.186, 7.743], [5.545, 2.921, 12.534], [2.565, 8.672, 6.969], [9.08, 0.946, 12.593], [9.697, 3.078, 6.9], [5.956, 2.196, 11.161], [5.389, 9.067, 12.721], [6.74, 5.453, 14.199], [2.15, 1.126, 6.369], [9.974, 0.565, 7.807], [9.91, 5.659, 6.777], [6.497, 2.114, 7.13], [3.526, 3.614, 10.099], [7.138, 0.727, 6.559], [8.09, 0.268, 11.493], [8.919, 4.444, 7.248], [8.658, 4.427, 8.867], [4.135, 9.626, 9.072], [7.367, 4.072, 9.731], [5.361, 9.265, 10.052], [1.054, 8.304, 12.461], [6.092, 4.233, 8.745], [0.915, 0.793, 11.392], [2.488, 2.455, 7.265], [8.942, 10.105, 8.625], [6.124, 3.7, 7.201], [1.508, 7.546, 6.486], [8.492, 1.073, 5.714], [7.324, 4.888, 11.09], [8.757, 0.349, 10.039], [9.128, 6.679, 10.691], [3.309, 4.565, 8.731], [6.03, 0.002, 5.613], [0.724, 1.404, 5.636], [3.713, 4.476, 11.474], [3.586, 2.723, 22.696], [5.336, 3.84, 22.977], [0.089, 5.25, 22.495], [5.329, 5.211, 24.446], [0.011, 9.37, 18.952], [7.062, 0.34, 20.387], [7.093, 5.587, 20.395], [7.088, 1.257, 24.087], [7.086, 0.0, 22.505], [8.845, 1.364, 20.564], [1.834, 10.461, 24.459], [5.319, 2.975, 19.064], [7.083, 7.974, 22.688], [5.285, 9.397, 20.696], [1.818, 9.389, 20.874], [0.123, 1.806, 18.817], [1.774, 8.158, 19.187], [3.58, 0.373, 20.368], [0.103, 5.45, 20.434], [1.94, 2.87, 18.915], [3.574, 5.251, 22.496], [8.835, 2.813, 19.048], [8.839, 3.839, 22.98], [8.832, 5.213, 24.447], [1.876, 1.452, 20.52], [1.755, 6.643, 20.585], [8.841, 10.461, 24.457], [5.336, 10.462, 24.46], [5.333, 9.092, 22.987], [3.614, 5.618, 20.377], [3.583, 10.499, 22.503], [3.624, 7.141, 18.96], [0.088, 2.724, 22.698], [3.579, 6.502, 24.081], [1.836, 3.841, 22.984], [0.13, 0.341, 20.365], [0.087, 0.001, 22.499], [0.082, 7.975, 22.691], [5.34, 2.404, 24.507], [1.828, 7.654, 24.51], [0.117, 4.359, 18.582], [3.566, 4.317, 18.857], [5.322, 1.444, 20.608], [3.587, 1.254, 24.087], [5.362, 4.144, 20.788], [7.106, 7.037, 18.867], [5.378, 6.657, 20.629], [1.838, 2.403, 24.514], [5.334, 7.651, 24.509], [8.932, 4.082, 20.762], [7.049, 1.741, 18.843], [7.081, 6.504, 24.076], [8.538, 2.969, 16.989], [7.078, 5.25, 22.491], [5.447, 8.168, 19.06], [8.834, 9.092, 22.983], [0.088, 1.252, 24.087], [7.474, 4.057, 14.681], [5.026, 8.979, 17.215], [8.804, 8.19, 19.285], [7.09, 2.725, 22.693], [8.829, 7.654, 24.508], [7.249, 9.518, 18.858], [1.73, 4.076, 20.722], [1.832, 9.092, 22.984], [3.581, 7.974, 22.697], [2.174, 2.981, 16.638], [5.68, 3.438, 17.025], [1.832, 5.212, 24.458], [8.837, 2.404, 24.514], [8.803, 9.357, 20.9], [0.082, 6.506, 24.081], [8.897, 6.659, 20.64], [7.164, 4.318, 18.835], [7.752, 6.29, 13.167], [3.452, 5.565, 16.271], [3.226, 9.391, 16.709], [10.193, 8.041, 15.454], [7.3, 4.36, 16.635], [0.946, 1.518, 13.992], [2.486, 1.984, 15.117], [6.979, 0.687, 16.412], [6.525, 6.038, 15.691], [3.5, 8.851, 14.884], [3.136, 9.711, 18.76], [3.661, 1.781, 18.756], [3.858, 9.914, 13.355], [4.055, 0.907, 14.646], [0.014, 6.829, 18.616], [2.219, 0.427, 16.292], [8.762, 5.656, 17.103], [0.187, 4.77, 13.904]]}, "structure_after_r2SCAN": {"cell_angstrom": [10.5, 10.5, 30.0], "elements": "O Si O O O Si Si Si Si O O Si O O O O Si O O O O O O Si O Si O O O O O Si O O O O Si O O Si O O Si O Si Si O O O Si Si Si Si O Si Si O Si O O O Si Si O O O O O O O O O O Hf O O O Hf Hf Hf O O O Hf O O O O Hf Hf Hf Hf O Hf Hf O O O O O Hf Hf O O O Hf Hf Hf O O O O O O O Hf O O O O O O O Hf O O Hf Hf Hf O O Hf O O O O Hf O O O O O O Hf O O O Tl Ta Tl Ta O Ta Tl O O O O Ta O O O O Tl", "tags": "10011101111111000001100011010111011110101011100001010001110100000111000122221112212121111111212211222121222122221112111221121212211122112211221211111111111111111111", "positions_angstrom": [[3.282, 0.903, 12.256], [4.524, 10.298, 6.149], [1.972, 4.996, 6.695], [3.049, 0.056, 9.837], [2.284, 2.604, 10.286], [4.451, 4.032, 12.831], [3.104, 3.962, 7.266], [10.372, 5.643, 17.129], [6.222, 8.658, 11.255], [0.49, 9.624, 13.153], [0.824, 5.716, 15.881], [0.195, 0.666, 12.735], [3.387, 3.397, 13.884], [7.315, 2.554, 10.28], [4.598, 0.019, 7.787], [3.506, 0.895, 5.486], [0.924, 6.164, 7.16], [7.426, 4.479, 6.542], [9.435, 8.549, 8.859], [0.821, 7.089, 13.25], [6.489, 7.14, 10.833], [1.912, 10.171, 7.091], [0.801, 6.593, 8.73], [9.848, 1.529, 6.494], [2.009, 8.292, 16.727], [7.789, 6.364, 11.419], [3.828, 8.836, 5.925], [7.757, 9.124, 11.59], [4.62, 3.964, 6.598], [6.516, 0.724, 11.622], [0.669, 8.26, 10.789], [10.281, 7.459, 9.727], [3.237, 8.404, 8.444], [4.752, 2.439, 10.084], [5.266, 5.334, 13.346], [2.716, 8.772, 12.141], [2.403, 1.088, 10.88], [7.57, 10.186, 7.743], [5.589, 2.923, 12.481], [2.565, 8.672, 6.969], [9.071, 0.826, 12.591], [9.697, 3.078, 6.9], [5.978, 2.169, 11.124], [5.444, 8.922, 12.655], [6.737, 5.565, 14.029], [2.15, 1.126, 6.369], [9.974, 0.565, 7.807], [9.91, 5.659, 6.777], [6.497, 2.114, 7.13], [3.546, 3.596, 10.074], [7.138, 0.727, 6.559], [8.073, 0.211, 11.472], [8.919, 4.444, 7.248], [8.658, 4.427, 8.867], [4.135, 9.626, 9.072], [7.374, 4.053, 9.725], [5.379, 9.264, 10.013], [1.15, 8.323, 12.336], [6.092, 4.233, 8.745], [0.854, 0.816, 11.269], [2.488, 2.455, 7.265], [8.942, 10.105, 8.625], [6.124, 3.7, 7.201], [1.508, 7.546, 6.486], [8.492, 1.073, 5.714], [7.38, 4.847, 11.1], [8.744, 0.352, 10.028], [9.184, 6.64, 10.637], [3.309, 4.565, 8.731], [6.03, 0.002, 5.613], [0.724, 1.404, 5.636], [3.746, 4.484, 11.414], [3.625, 2.824, 22.324], [5.375, 3.941, 22.605], [0.129, 5.351, 22.123], [5.369, 5.312, 24.074], [0.052, 9.449, 18.591], [7.1, 0.418, 20.021], [7.13, 5.695, 20.033], [7.128, 1.358, 23.714], [7.126, 0.101, 22.133], [8.888, 1.442, 20.222], [1.874, 10.562, 24.086], [5.348, 3.045, 18.725], [7.123, 8.075, 22.316], [5.326, 9.493, 20.306], [1.869, 9.483, 20.498], [0.164, 1.883, 18.492], [1.828, 8.253, 18.797], [3.621, 0.459, 20.011], [0.151, 5.556, 20.076], [1.972, 2.956, 18.618], [3.614, 5.352, 22.123], [8.883, 2.879, 18.725], [8.879, 3.94, 22.608], [8.872, 5.314, 24.075], [1.92, 1.543, 20.19], [1.806, 6.74, 20.202], [8.881, 10.562, 24.085], [5.376, 10.562, 24.088], [5.373, 9.192, 22.615], [3.669, 5.727, 20.009], [3.622, 10.6, 22.131], [3.682, 7.232, 18.57], [0.128, 2.825, 22.326], [3.619, 6.603, 23.709], [1.876, 3.942, 22.612], [0.176, 0.418, 20.002], [0.127, 0.102, 22.127], [0.122, 8.076, 22.318], [5.379, 2.505, 24.134], [1.868, 7.755, 24.138], [0.169, 4.434, 18.251], [3.607, 4.397, 18.521], [5.357, 1.539, 20.264], [3.627, 1.355, 23.714], [5.412, 4.257, 20.426], [7.148, 7.118, 18.49], [5.426, 6.774, 20.26], [1.878, 2.504, 24.142], [5.374, 7.752, 24.136], [8.969, 4.181, 20.398], [7.093, 1.826, 18.513], [7.121, 6.605, 23.704], [8.604, 3.028, 16.67], [7.118, 5.351, 22.119], [5.504, 8.272, 18.663], [8.874, 9.193, 22.611], [0.128, 1.354, 23.715], [7.509, 4.17, 14.402], [5.064, 9.178, 16.858], [8.847, 8.279, 18.906], [7.13, 2.826, 22.321], [8.869, 7.755, 24.135], [7.3, 9.605, 18.479], [1.766, 4.174, 20.383], [1.872, 9.193, 22.612], [3.621, 8.076, 22.324], [2.122, 3.062, 16.387], [5.732, 3.417, 16.693], [1.872, 5.313, 24.085], [8.877, 2.505, 24.141], [8.835, 9.44, 20.524], [0.122, 6.607, 23.708], [8.945, 6.758, 20.263], [7.19, 4.404, 18.484], [7.735, 6.46, 13.048], [3.439, 5.762, 15.94], [3.262, 9.619, 16.356], [10.248, 8.14, 15.274], [7.339, 4.402, 16.367], [0.859, 1.685, 13.825], [2.417, 1.977, 14.959], [6.958, 0.789, 16.051], [6.504, 6.101, 15.53], [3.413, 8.656, 14.637], [3.161, 9.82, 18.386], [3.696, 1.857, 18.403], [3.878, 9.766, 13.226], [3.966, 0.633, 14.75], [0.075, 6.906, 18.244], [1.933, 0.498, 16.097], [8.82, 5.705, 16.765], [0.125, 4.797, 13.633]]}, "run_times": ["melt and quench of 2 cells with the learned potential PET-MAD, 64 runs (164 atoms): 2,117 to 5,622 s each on 4 vCPUs (AMD EPYC, Intel Xeon).", "r²SCAN relaxation, 128 runs (164 atoms): 115 to 777 s each on 16 vCPUs (AMD EPYC, Intel Xeon).", "HSE06 single point, 4 runs (164 atoms): 643 to 810 s each on 16 vCPUs (AMD EPYC)."]}